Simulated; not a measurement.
{"formula": "PdF4", "space_group": "P2_12_12_1", "property": "band gap", "method": {"name": "HSE06, without phonons or spin–orbit coupling, but for the values that name the coupling", "program": "dft", "known_error": "We have no test on such crystals, and in our tests on nine compounds of Pd, Pt or Ir without moments, none an oxide, fluoride or chloride, HSE06 missed the measured gap by 0.3 eV on average, either way."}, "notes": ["If this gap lies between the filled and the empty d levels of Pd, excitations within that shell can absorb light far below it."], "caution": "The crystal's structure or ground state is in some doubt; see the notes after the results.", "structure": {"cell": {"a": 4.908, "b": 5.461, "c": 9.118}, "sites": [["Pd", "4a", 0.1587, 0.1314, 0.121], ["F", "4a", 0.031, 0.8717, 0.7352], ["F", "4a", 0.0158, 0.8425, 0.2219], ["F", "4a", 0.1822, 0.0839, 0.4911], ["F", "4a", 0.1811, 0.608, 0.5068]], "relaxed_in": "r²SCAN", "starting_structure": "a calculated one from the Open Quantum Materials Database"}, "values": {"band_gap_eV": 2.77, "gap_type": "direct", "valence_top_at": "Γ", "conduction_bottom_at": "Γ", "least_direct_gap_eV": 2.77, "band_gap_with_spin_orbit_eV": 2.76}, "ground_state": {"method": "r²SCAN", "program": "dft", "energy_above_hull_meV_per_atom": 47, "band_gap_eV": 1.06, "magnetic_order": "none"}, "notes_on_the_results": {"notes": ["The gap with spin–orbit coupling is HSE06's, less the 0.01 eV that the coupling takes from the gap in r²SCAN on this structure.", "The remaining notes are on the crystal's structure and ground state.", "The crystal lies 47 meV per atom above another structure of this formula, one from the Materials Project in space group I4_1md."]}, "run_times": {"this_property": ["HSE06 single point (20 atoms, 64 k-points): 52 s on 16 vCPUs (Intel Xeon).", "r²SCAN+SOC single point with band energies (20 atoms, 36 k-points, with a search for the band edges over many further k-points): 55 s on 16 vCPUs (Intel Xeon).", "Together these used 29 vCPU-minutes.", "Of these, the runs added for a study of the band edges with spin–orbit coupling (methods run: r²SCAN+SOC) used 15 vCPU-minutes.", "A calculation may also rest on runs that weren't added for it."]}}